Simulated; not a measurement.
{"formula": "Ti5Nb5V2", "space_group": "C2/m", "property": "relaxed structure and formation energy", "method": {"name": "r²SCAN", "program": "dft", "known_error": "On magnetic metals in our tests, it missed measured formation enthalpies by 0.08 eV per atom and volumes by 2% on average. Its competing phases and elements may have used any of our builds. Put on one zero, their energies agreed within 0.13 meV per atom in nine of ten, but about one magnetic run in fifty ended in another state."}, "notes": ["A learned potential took the relaxation's first steps, and DFT finished it. No distortion of lower symmetry was looked for, except any that an order of spins or orbitals brings, so the crystal may be unstable against one.", "The hull is built from a list of measured and predicted phases of these elements, in the same method. Most of those were relaxed by a learned potential and then loosely by DFT, which in a few left the potential's cell as it was.", "In our tests the cohesive energies of 22 transition metals missed by 0.4 eV per atom on average, and a compound carries its elements' errors in proportion.", "The states at the Fermi level are averaged over about 0.1 eV.", "A label such as Ti1 counts that element's sites, in the structure's order.", "The formation energy is relative to ω-Ti (lower in r²SCAN than its usual form), bcc Nb and bcc V.", "Our list of phases has no other structure of this formula, so none was compared.", "r²SCAN can give a metal moments that are too large, or that the real one lacks, and can choose the wrong order."], "caution": "Some of these results are doubtful; see the notes after them.", "structure": {"cell": {"a": 13.819, "b": 3.279, "c": 10.254, "beta": 117.69}, "sites": [["Ti", "2a", 0, 0, 0], ["Ti", "4i", 0.0766, 0, 0.7526], ["Ti", "4i", 0.1618, 0, 0.4927], ["Nb", "2d", 0, 0.5, 0.5], ["Nb", "4i", 0.2498, 0, 0.2523], ["Nb", "4i", 0.3294, 0, 0.9928], ["V", "4i", 0.413, 0, 0.7508]], "relaxed_in": "r²SCAN", "before_relaxation": {"source": "a calculated one from the Alexandria database", "space_group": "C2/m", "cell": {"a": 13.398, "b": 3.279, "c": 10.493, "beta": 117.8}, "sites": [["Ti", "2a", 0, 0, 0], ["Ti", "4i", 0.0705, 0, 0.751], ["Ti", "4i", 0.1599, 0, 0.4816], ["Nb", "2d", 0, 0.5, 0.5], ["Nb", "4i", 0.2518, 0, 0.2572], ["Nb", "4i", 0.3306, 0, 0.9959], ["V", "4i", 0.4051, 0, 0.7514]]}}, "values": {"formation_energy_eV_per_atom": 0.043, "energy_above_hull_meV_per_atom": 59, "cohesive_energy_eV_per_atom": 5.37, "band_gap_eV": 0.0, "states_at_fermi_level_per_eV_per_atom": 1.37, "unenhanced_sommerfeld_coefficient_mJ_per_K2_per_mol_of_atoms": 3.24, "density_g_per_cm3": 6.5, "volume_Å3_per_atom": 17.14, "magnetic_order": "antiferromagnetic", "kind_of_order_is_decided_in_this_method": true, "net_moment_μB_per_formula_unit": 0.0, "dimensions_of_bonding": 3, "is_polar": false, "nearest_neighbours_Å": {"Ti–V": 2.76, "Nb–Nb": 2.77, "Ti–Nb": 2.8}, "neighbours": {"Ti1": "4 V at 2.79 Å, 6 Nb (4 at 2.84 and 2 at 3.21 Å) and 4 Ti (2 at 3.17 and 2 at 3.28 Å)", "Ti2": "2 V at 2.79 Å, 7 Nb at 2.82 to 3.21 Å and 5 Ti at 3.08 to 3.38 Å", "Ti3": "3 V (2 at 2.76 and 1 at 3.24 Å), 5 Nb (2 at 2.80, 2 at 2.84 and 1 at 3.22 Å) and 6 Ti at 2.88 to 3.38 Å", "Nb1": "8 Ti (4 at 2.80 and 4 at 2.82 Å), 4 Nb (2 at 3.20 and 2 at 3.28 Å) and 2 V at 3.31 Å", "Nb2": "6 Nb (2 at 2.77 and 4 at 3.20 to 3.32 Å), 2 V at 2.77 Å and 6 Ti at 2.84 to 3.22 Å", "Nb3": "7 Nb (4 at 2.77 to 2.80 and 3 at 3.28 to 3.32 Å), 5 Ti (4 at 2.84 and 1 at 3.21 Å) and 2 V at 3.19 and 3.30 Å", "V": "7 Ti (2 at 2.76, 4 at 2.79 and 1 at 3.24 Å), 5 Nb (2 at 2.77 and 3 at 3.19 to 3.31 Å) and 2 V at 3.28 Å"}, "lowest_mixture_of_other_formulas": [{"formula": "Ti", "share_of_atoms": 0.417}, {"formula": "Nb", "share_of_atoms": 0.333}, {"formula": "NbV2", "space_group": "P6_3/mmc", "share_of_atoms": 0.25, "formation_energy_eV_per_atom": -0.063, "structure_is_by_analogy": true}], "energy_above_that_mixture_meV_per_atom": 59}, "notes_on_the_results": {"notes": ["In its magnetic order, a distortion strains the crystal by up to 0.5% and shifts atoms by up to 0.01 Å, which is averaged out in the structure that is given."]}, "run_times": {"relaxation_and_ground_state": ["The learned potential PET-OMat, first guess at the structure, which DFT may not use (12 atoms): 11 s on 4 vCPUs (Intel Xeon).", "r²SCAN single point, 2 runs (12 atoms): 12 s (240 k-points, light settings) and 25 s (54 k-points, spin-polarised) on 4 vCPUs (AMD EPYC).", "r²SCAN single point, 20 runs (spin-polarised): from 11 s (12 atoms, 240 k-points, light settings) to 2.0 min (48 atoms, 72 k-points, light settings) on 16 vCPUs, summing to 14 min.", "r²SCAN relaxation, 2 runs (spin-polarised): 43 s (12 atoms, 225 k-points, 9 steps) and 2.7 min (24 atoms, 108 k-points, 8 steps) on 16 vCPUs (AMD EPYC).", "r²SCAN single point with band energies, 2 runs (24 atoms, 224 k-points, spin-polarised): 2.4 min (bands at 159 k-points) and 2.7 min (bands at 160 k-points) on 16 vCPUs (AMD EPYC).", "Together these used 6.1 vCPU-hours."]}}